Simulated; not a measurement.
{"formula": "In2O3", "space_group": "Pbcn", "property": "relaxed structure and formation energy", "method": {"name": "r²SCAN", "program": "dft", "known_error": "On oxides and halides in our tests, it missed measured formation enthalpies by 0.07 eV per atom and volumes by 1% on average. Its competing phases and elements may have used one too. Put on one zero, their energies agreed within 0.13 meV per atom in nine of ten, but about one magnetic run in fifty ended in another state."}, "notes": ["A learned potential took the relaxation's first steps, and DFT finished it. No distortion of lower symmetry was looked for, except any that an order of spins or orbitals brings, so the crystal may be unstable against one.", "The hull is built from a list of measured and predicted phases of these elements, in the same method. Most of those were relaxed by a learned potential and then loosely by DFT, which in a few left the potential's cell as it was.", "A label such as O1 counts that element's sites, in the structure's order.", "The formation energy is relative to tetragonal In and O₂ molecules.", "The gap of an oxide of Zn, Cd, In or tetravalent Sn in r²SCAN is often half the real one."], "structure": {"cell": {"a": 7.974, "b": 5.516, "c": 5.611}, "sites": [["In", "8d", 0.1146, 0.2475, 0.0288], ["O", "4c", 0, 0.9573, 0.25], ["O", "8d", 0.1508, 0.3903, 0.3955]], "relaxed_in": "r²SCAN", "before_relaxation": {"source": "a calculated one from the Materials Project", "space_group": "Pbcn", "cell": {"a": 7.988, "b": 5.527, "c": 5.62}, "sites": [["In", "8d", 0.1147, 0.2475, 0.0286], ["O", "4c", 0, 0.9574, 0.25], ["O", "8d", 0.1506, 0.3902, 0.3955]]}}, "values": {"formation_energy_eV_per_atom": -1.812, "energy_above_hull_meV_per_atom": 39, "cohesive_energy_eV_per_atom": 4.48, "band_gap_eV": 1.58, "gap_is_direct": true, "least_direct_gap_eV": 1.58, "density_g_per_cm3": 7.47, "volume_Å3_per_atom": 12.34, "magnetic_order": "none", "dimensions_of_bonding": 3, "is_polar": false, "nearest_neighbours_Å": {"In–O": 2.14}, "neighbours": {"In": "6 O at 2.14 to 2.30 Å [InO₆ octahedron, angles 76 to 110°]", "O1": "4 In (2 at 2.14 and 2 at 2.22 Å)", "O2": "4 In (2 at 2.15, 1 at 2.22 and 1 at 2.30 Å)"}, "shortest_distances_of_other_pairs_Å": {"In–In": 3.08}, "lowest_mixture_of_other_formulas": [{"formula": "InO2", "space_group": "Pnnm", "share_of_atoms": 0.6, "formation_energy_eV_per_atom": -1.188, "structure_is_from": "the Materials Project"}, {"formula": "InO", "space_group": "I4/mmm", "share_of_atoms": 0.4, "formation_energy_eV_per_atom": -1.547, "structure_is_from": "Alexandria"}], "energy_above_that_mixture_meV_per_atom": -480}, "measured": ["Measured on In2O3 (cubic bixbyite, Ia-3): band gap 2.9 eV.", "Measured on In2O3 (cubic, Ia-3): band gap 2.6 eV (indirect, forbidden).", "Measured on In2O3 (Ia-3): band gap 2.6 eV.", "Measured on In2O3 (bixbyite, Ia-3): band gap 2.75 eV (indirect).", "Measured on In2O3 (cubic, Ia-3): cohesive energy 4.4626 eV per atom (0 K).", "Measured on In2O3 (cubic, Ia-3): cohesive energy 2152 kJ/mol (atomization energy at 0 K).", "Measured on In2O3 (bcc, Ia-3): density 7.18 g/cm³.", "Measured on In2O3 (D5_3, Ia-3): density 7.179 g/cm³.", "Measured on In2O3 (C-M2O3 type, Ia-3): formation enthalpy -926 kJ/mol (298 K).", "Measured on In2O3 (Ia-3): formation enthalpy -925.27 kJ/mol, or -1.918 eV/atom (298 K).", "Measured on In2O3 (Ia-3): formation enthalpy -930.9 kJ/mol, or -1.93 eV/atom (298 K).", "Measured on In2O3 (R-3c): volume 12.61 Å³/atom (diffraction)."], "notes_on_the_results": {"notes": ["Through its 6 O, In shares a face with 1 In, edges with 2 In, and corners with 11 In (In–O–In 108 to 129°).", "The crystal lies 39 meV per atom above another structure of this formula, a measured one (COD 2310009) in space group Ia-3. That structure has a formation energy of −1.851 eV per atom and 13.1 Å³ per atom, and is listed with 40 atoms in its primitive cell. On its own mesh of k-points, that structure's gap is 1.7 eV in r²SCAN.", "No moments survive from a start with parallel spins.", "The band gap is direct, at Γ. The valence bands are as high at a point near k = (0, 0, 0.39), to within 0.01 eV. Here k is in the reciprocal axes of the conventional cell."]}, "run_times": {"relaxation_and_ground_state": ["r²SCAN single point, 2 runs (20 atoms): 16 s (36 k-points, spin-polarised) and 18 s (150 k-points) on 4 vCPUs (AMD EPYC).", "r²SCAN relaxation (20 atoms, 36 k-points, 4 steps): 14 s on 4 vCPUs (AMD EPYC).", "r²SCAN single point with band energies (20 atoms, 36 k-points, bands at 71 k-points): 23 s on 16 vCPUs (Intel Xeon).", "r²SCAN single point with band energies (20 atoms, 36 k-points, bands at 11 k-points): 11 s on 4 vCPUs (AMD EPYC).", "Together these used 10 vCPU-minutes."]}}